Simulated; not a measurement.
{"formula": "CsCaSbI6", "space_group": "P312", "property": "relaxed structure and formation energy", "method": {"name": "r²SCAN+rVV10", "program": "our DFT code"}, "notes": ["A learned potential took the relaxation's first steps, and DFT finished it. No distortion of lower symmetry was looked for, except any that an order of spins or orbitals brings, so the crystal may be unstable against one.", "The values with spin–orbit coupling rest on a further run, with no atom moved. All the others leave it out. In our tests on six compounds, our DFT code and VASP differed by 0.01 eV per atom on average in the coupling's effect on the formation energy.", "The hull is built from a list of measured and predicted phases of these elements, in the same method. Most of those were relaxed by a learned potential and then loosely by DFT, which in a few left the potential's cell as it was.", "The formation energy is relative to bcc Cs, fcc Ca, rhombohedral Sb and solid I₂.", "Our list of phases has no other structure of this formula, so none was compared.", "The gap of a halide in r²SCAN+rVV10 is typically 25 to 35% too narrow, by our tests.", "With spin–orbit coupling a gap in r²SCAN+rVV10 is usually too narrow, so it needn't be nearer the real one than the gap without."], "values": {"formation_energy_eV_per_atom": -1.145, "energy_above_hull_meV_per_atom": 63, "cohesive_energy_eV_per_atom": 2.76, "band_gap_eV": 2.73, "gap_is_direct": true, "least_direct_gap_eV": 2.73, "density_g_per_cm3": 3.95, "volume_Å3_per_atom": 49.31, "magnetic_order": "none", "formation_energy_with_spin_orbit_eV_per_atom": -1.128, "band_gap_with_spin_orbit_eV": 2.38, "least_direct_gap_with_spin_orbit_eV": 2.4, "dimensions_of_bonding": 3, "is_polar": false, "nearest_neighbours_Å": {"Sb–I": 3.03, "Ca–I": 3.12, "Cs–I": 3.75}, "neighbours": {"Cs": "6 I at 3.75 Å [CsI₆ octahedron, angles 87 to 94°]", "Ca": "6 I at 3.12 Å [CaI₆ octahedron, angles 82 to 99°]", "Sb": "6 I at 3.03 Å [SbI₆ octahedron, angles 85 to 99°]", "I": "1 Sb at 3.03 Å, 1 Ca at 3.12 Å and 1 Cs at 3.75 Å"}, "lowest_mixture_of_other_formulas": [{"formula": "Cs3Sb2I9", "space_group": "P6_3/mmc", "share_of_atoms": 0.518, "formation_energy_eV_per_atom": -1.036, "structure_is_from": "the Materials Project"}, {"formula": "CaI2", "space_group": "P-3m1", "share_of_atoms": 0.333, "formation_energy_eV_per_atom": -1.849, "structure_is_from": "the Materials Project"}, {"formula": "SbI3", "space_group": "R-3", "share_of_atoms": 0.148, "formation_energy_eV_per_atom": -0.367, "structure_is_from": "the Materials Project"}], "energy_above_that_mixture_meV_per_atom": 63}, "structure": {"cell": {"a": 7.947, "c": 8.115}, "sites": [["Cs", "1a", 0, 0, 0], ["Ca", "1d", "1/3", "2/3", 0.5], ["Sb", "1f", "2/3", "1/3", 0.5], ["I", "6l", 0.3806, 0.008, 0.7215]], "relaxed_in": "r²SCAN+rVV10", "before_relaxation": {"source": "a calculated one from the Alexandria database", "space_group": "P312", "cell": {"a": 8.042, "c": 8.639}, "sites": [["Cs", "1a", 0, 0, 0], ["Ca", "1d", "1/3", "2/3", 0.5], ["Sb", "1f", "2/3", "1/3", 0.5], ["I", "6l", 0.3777, 0.0086, 0.7077]]}}, "notes_on_the_results": {"notes": ["Through its 6 I, Ca shares edges with 3 Sb. Through its 6 I, Sb shares edges with 3 Ca. That count leaves out Cs.", "No moments survive from a start with parallel spins.", "The band gap is direct, at a point near k = (0.33, 0.33, 0.29). Here k is in the reciprocal axes of the conventional cell."], "on_the_method": {"known_error": "On compounds with a large volume per atom in our tests, it missed measured formation enthalpies by 0.06 eV per atom and volumes by 1.7% on average. Its competing phases and elements may have used any of our builds. Put on one zero, their energies agreed within 0.13 meV per atom in nine of ten, but about one magnetic run in fifty ended in another state."}}, "run_times": {"relaxation_and_ground_state": ["The learned potential PET-MAD, first guess at the structure, which DFT may not use (9 atoms): 12 s on 4 vCPUs (Intel Xeon).", "Our DFT code, r²SCAN+rVV10 single point, 2 runs (9 atoms, 3×3×3 k-mesh): 9 s and 21 s (spin-polarised) on 4 vCPUs (AMD EPYC).", "Our DFT code, r²SCAN+rVV10 relaxation, 2 runs (9 atoms, 3×3×3 k-mesh): 13 s (2 steps) and 37 s (8 steps) on 4 vCPUs (AMD EPYC).", "Our DFT code, r²SCAN+rVV10 relaxation (9 atoms, 5×5×5 k-mesh, 2 steps): 12 s on 16 vCPUs (Intel Xeon).", "Our DFT code, r²SCAN+rVV10 single point with band energies (9 atoms, 3×3×3 k-mesh, bands at 40 k-points): 14 s on 16 vCPUs (Intel Xeon).", "Our DFT code, r²SCAN+rVV10 single point with band energies (9 atoms, 3×3×3 k-mesh, bands at 8 k-points): 28 s on 4 vCPUs (Intel Xeon).", "Our DFT code, r²SCAN+rVV10+SOC single point with band energies, 2 runs (9 atoms, 3×3×3 k-mesh): 22 s (bands at 10 k-points) and 22 s (with a search for the band edges over many further k-points) on 16 vCPUs (Intel Xeon).", "Together these used 27 vCPU-minutes."]}}